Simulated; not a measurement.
{"formula": "Ba2Zr7O16", "space_group": "R-3", "property": "Seebeck coefficient against doping and temperature", "of": {"carriers": "holes"}, "method": {"name": "Boltzmann equation at a constant relaxation time, on r²SCAN's bands with spin–orbit coupling", "program": "The DFT code and BoltzTraP2 26.3.1", "known_error": "In our only tests with gaps over 1 eV in r²SCAN, on three oxides and TiCoSb, whose gaps reach 2.2 eV, it fell short of all 14 measured coefficients, typically by a third. Our checks add no k-points between the lines that a note describes, so a value can occasionally be off by several times what they show, above all where many bands cross near an edge, as in a supercell."}, "notes": ["Each mass is that of one parabolic band with as many holes and the same conductivity or Seebeck coefficient.", "The values without an axis are for grains of all orientations side by side.", "While one sign of carrier conducts, the coefficient depends on how the relaxation time changes with energy, and not on its length. The second set of values has scattering in proportion to the density of states, which in doped crystals missed measurements by more, nearly always falling short, and sometimes had the wrong sign.", "Doping only moves the Fermi level in the static crystal's bands, which is crude at 10²¹ per cm³. Phonon drag and polarons are left out, and whether the crystal can be so doped or so heated isn't calculated.", "The remaining notes are on the crystal's structure and ground state.", "The gap in r²SCAN is typically 20 to 30% too narrow, by our tests."], "caution": "Some of these results are doubtful; see the notes after them.", "structure": {"cell": {"a": 6.479, "c": 27.197}, "sites": [["Ba", "6c", 0, 0, 0.3337], ["Zr", "3a", 0, 0, 0], ["Zr", "18f", 0.0021, 0.3689, 0.8837], ["O", "6c", 0, 0, 0.2342], ["O", "6c", 0, 0, 0.4315], ["O", "18f", 0.0054, 0.2693, 0.9551], ["O", "18f", 0.0132, 0.2889, 0.1374]], "relaxed_in": "r²SCAN", "starting_structure": "a calculated one from the Materials Project"}, "values": {"net_doping_per_cm3": [1e+18, 1e+19, 1e+20, 1e+21], "seebeck_coefficient_microvolt_per_K": {"300 K": [646, 448, 252, 97], "600 K": [756, 558, 362, 184], "900 K": [819, 621, 423, 233]}, "seebeck_coefficient_with_scattering_by_density_of_states_microvolt_per_K": {"300 K": [613, 414, 218, 15], "600 K": [684, 486, 288, 95], "900 K": [741, 543, 345, 151]}, "seebeck_coefficient_by_axis_microvolt_per_K": {"a": {"300 K": [645, 447, 250, 87], "600 K": [748, 550, 353, 175], "900 K": [811, 613, 415, 225]}, "c": {"300 K": [682, 486, 315, 257], "600 K": [858, 659, 462, null], "900 K": [null, null, null, null]}}, "conductivity_over_relaxation_time_1e18_per_ohm_m_s": {"300 K": [0.0086, 0.086, 0.84, 6.4], "600 K": [0.0056, 0.056, 0.55, 4.7], "900 K": [0.0039, 0.039, 0.38, 3.5]}, "conductivity_over_relaxation_time_by_axis_1e18_per_ohm_m_s": {"a": {"300 K": [0.012, 0.12, 1.2, 8.9], "600 K": [0.0078, 0.078, 0.76, 6.3], "900 K": [0.0052, 0.052, 0.51, 4.6]}, "c": {"300 K": [0.0009, 0.009, 0.084, 1.2], "600 K": [0.0013, 0.013, 0.13, null], "900 K": [null, null, null, null]}}, "fermi_level_below_the_valence_band_top_eV": {"300 K": [-0.13, -0.07, -0.01, 0.09], "600 K": [-0.34, -0.22, -0.1, 0.04], "900 K": [-0.57, -0.39, -0.21, -0.03]}, "conductivity_mass_in_electron_masses": {"300 K": [3.3, 3.3, 3.3, 4.4], "600 K": [5.0, 5.0, 5.1, 6.0], "900 K": [7.3, 7.3, 7.3, 8.1]}, "seebeck_mass_in_electron_masses": {"300 K": [3.3, 3.3, 3.2, 3.5], "600 K": [3.8, 3.8, 3.9, 4.2], "900 K": [4.2, 4.2, 4.2, 4.2]}, "highest_power_factor_over_relaxation_time_1e10_W_per_m_K2_s": {"300 K": 6.4, "600 K": 16, "900 K": 19}, "doping_at_that_power_factor_per_cm3": {"300 K": 3e+20, "600 K": 1e+21, "900 K": 1e+21}, "seebeck_coefficient_at_that_power_factor_microvolt_per_K": {"300 K": 165, "600 K": 184, "900 K": 233}, "gap_of_these_bands_eV": 4.35}, "ground_state": {"method": "r²SCAN", "program": "dft", "energy_above_hull_meV_per_atom": 34, "magnetic_order": "none"}, "notes_on_the_results": {"notes": ["The bands have a gap of 4.35 eV, against a gap of 4.35 eV without spin–orbit coupling.", "Within 0.3 eV of their top, the valence bands have maxima at the zone-boundary point k = (0, 0, 1.5) (one valley), at Γ (one valley, 0.12 eV lower), at Γ (one valley, 0.16 eV lower) and at a point near k = (0.29, −0.01, 0.39) (6 valleys, 0.22 eV lower). Here k is in the reciprocal axes of the conventional cell. Valleys with a barrier of under 15 meV between them count as one. Where two bands cross, the interpolation can make the crossing look like a valley.", "The sums count the calculated bands' states within 1.2 eV of the band edges, with BoltzTraP2's limit on the Fermi function's argument (fd._FD_XMAX) set to 60. For the second set, our script finds the mean squared velocity at each energy in bins of 0.005 meV, on up to eight randomly shifted k-meshes.", "BoltzTraP2 interpolated the bands from 297 k-points that symmetry leaves distinct, and misses further points near the edges by about 2 meV. The crystal's lattice planes lie up to 9.1 Å apart, so each k-point near a band edge was put on a line of 16 across the zone, at right angles to those planes. As a check, the sums were repeated with lines of half as many, and with a Fourier series that is smoother from one line to the next, each time with other random shifts. That changes the given tables of Seebeck coefficients and conductivities by 5% or less, with a coefficient's size taken as at least 86 μV/K and at most 500. Any that it changes by over 5%, or doesn't give, is null, as is an axis's coefficient wherever its conductivity is. So is any mass or power factor that rests on one, or itself changes by over 10%, or whose best doping isn't settled.", "The highest power factor is sought among the dopings of 10¹⁷ to 10²¹ per cm³ that give the coefficient the carriers' own sign, and leave the Fermi level within 0.5 eV of the gap. At 600 and 900 K it is still rising at one of those limits."]}, "run_times": {"this_property": ["r²SCAN+SOC single point with band energies, 2 runs (25 atoms, 32 k-points): 25 s (bands at 35 k-points) and 62 s (bands at 97 k-points) on 16 vCPUs (AMD EPYC).", "r²SCAN+SOC single point with band energies, 2 runs (25 atoms, 32 k-points): 75 s (bands at 106 k-points) and 2.5 min (bands at 105 k-points) on 16 vCPUs (Intel Xeon).", "BoltzTraP2, band interpolation and Boltzmann transport, 3 runs (25 atoms, 27 bands): from 60 s to 87 s (both of those: 297 irreducible k-points) on 4 vCPUs (AMD EPYC), summing to 3.5 min.", "BoltzTraP2, band interpolation and search for valleys (25 atoms, 27 bands, 92 irreducible k-points): 2 s on 4 vCPUs (AMD EPYC).", "Together these used 97 vCPU-minutes."]}}